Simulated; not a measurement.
{"formula": "La5Cu2Au3Al15", "space_group": "I4mm", "property": "Bader charges", "method": {"name": "r²SCAN, with Bader's analysis of the density", "program": "our DFT code", "known_error": "In our tests on over 100 crystals, our DFT code's and VASP's mean charges of an element differed by 0.01 e in the median, and by about 0.3 e at most, in perchlorates, where our DFT code's match a calculation with all the electrons."}, "notes": ["Sites are numbered by element in the order of the structure's list, and are given only where an element's atoms differ by 0.05 e or more.", "A Bader charge is not an oxidation state: in a salt it's usually smaller, and in an alloy it also counts how the atoms share the space.", "Our own script averages the atoms' charges, and gives any maximum of the density on a bond between two like atoms of a non-metal or metalloid to those atoms.", "Electrons between the atoms, as in an electride, count as an atom's unless the density has a maximum there.", "The values leave out spin–orbit coupling."], "structure": {"cell": {"a": 4.345, "c": 53.891}, "sites": [["La", "2a", 0, 0, 0], ["La", "2a", 0, 0, 0.1957], ["La", "2a", 0, 0, 0.3987], ["La", "2a", 0, 0, 0.5976], ["La", "2a", 0, 0, 0.7971], ["Cu", "2a", 0, 0, 0.1248], ["Cu", "2a", 0, 0, 0.5273], ["Au", "2a", 0, 0, 0.3253], ["Au", "2a", 0, 0, 0.7236], ["Au", "2a", 0, 0, 0.9269], ["Al", "2a", 0, 0, 0.0798], ["Al", "2a", 0, 0, 0.2787], ["Al", "2a", 0, 0, 0.4824], ["Al", "2a", 0, 0, 0.6769], ["Al", "2a", 0, 0, 0.8804], ["Al", "4b", 0, 0.5, 0.0491], ["Al", "4b", 0, 0.5, 0.1467], ["Al", "4b", 0, 0.5, 0.2486], ["Al", "4b", 0, 0.5, 0.3503], ["Al", "4b", 0, 0.5, 0.4518]], "relaxed_in": "r²SCAN", "starting_structure": "a calculated one from the Materials Project"}, "values": {"mean_charges_e": {"La": 1.41, "Cu": -2.21, "Au": -3.09, "Al": 0.44}, "charges_of_unlike_sites_e": {"La1": 1.37, "La2": 1.44, "La3": 1.44, "La4": 1.37, "La5": 1.44, "Al1": -0.24, "Al2": -0.07, "Al3": -0.2, "Al4": -0.09, "Al5": -0.06, "Al6": 0.54, "Al7": 0.55, "Al8": 0.86, "Al9": 0.86, "Al10": 0.84}, "mean_basin_volumes_Å3": {"La": 22.8, "Cu": 25.9, "Au": 35.4, "Al": 15.8}}, "ground_state": {"method": "r²SCAN", "program": "our DFT code", "energy_above_hull_meV_per_atom": 1, "magnetic_order": "none"}, "run_times": {"this_property": ["Our DFT code, r²SCAN single point with Bader charges (25 atoms, 169 k-points): 34 s on 16 vCPUs (AMD EPYC)."]}}